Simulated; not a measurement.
{"formula": "Y3GeS2", "space_group": "Immm", "property": "Bader charges", "method": {"name": "r²SCAN, with Bader's analysis of the density", "program": "our DFT code", "known_error": "In our tests on over 100 crystals, our DFT code's and VASP's mean charges of an element differed by 0.01 e in the median, and by about 0.3 e at most, in perchlorates, where our DFT code's match a calculation with all the electrons."}, "notes": ["A Bader charge is not an oxidation state: in a salt it's usually smaller, and in an alloy it also counts how the atoms share the space.", "Our own script averages the atoms' charges, and gives any maximum of the density on a bond between two like atoms of a non-metal or metalloid to those atoms.", "Electrons between the atoms, as in an electride, count as an atom's unless the density has a maximum there."], "values": {"mean_charges_e": {"Y": 1.77, "Ge": -2.12, "S": -1.6}, "mean_basin_volumes_Å3": {"Y": 15.6, "Ge": 33.2, "S": 28.2}}, "structure": {"cell": {"a": 4.019, "b": 5.655, "c": 12.005}, "sites": [["Y", "2a", 0, 0, 0], ["Y", "4i", 0, 0, 0.3346], ["Ge", "2d", 0.5, 0, 0.5], ["S", "4j", 0.5, 0, 0.167]], "relaxed_in": "r²SCAN", "starting_structure": "a calculated one from the Alexandria database"}, "ground_state": {"method": "r²SCAN", "program": "our DFT code", "energy_above_hull_meV_per_atom": 0, "magnetic_order": "none"}, "run_times": {"this_property": ["Our DFT code, r²SCAN single point with Bader charges (6 atoms, 576 k-points): 14 s on 4 vCPUs (AMD EPYC)."]}}